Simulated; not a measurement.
{"formula": "Ti2CuZn5", "space_group": "I4/mmm", "property": "a calculation that gave no result", "of": {"calculation": "magnetocrystalline anisotropy", "settings": {"functional": "r2SCAN", "self-consistent": false}}, "method": {"name": "magnetocrystalline anisotropy, for the crystal as relaxed in r²SCAN", "program": "dft"}, "notes": ["The remaining notes are on the crystal's structure and ground state.", "r²SCAN can give a metal moments that are too large, or that the real one lacks, and can choose the wrong order."], "caution": "The crystal's structure or ground state is in some doubt; see the notes after the results.", "structure": {"cell": {"a": 3.975, "c": 14.394}, "sites": [["Ti", "4e", 0, 0, 0.2489], ["Cu", "2a", 0, 0, 0], ["Zn", "2b", 0, 0, 0.5], ["Zn", "8g", 0, 0.5, 0.1151]], "relaxed_in": "r²SCAN", "starting_structure": "a calculated one from the Alexandria database"}, "ground_state": {"method": "r²SCAN", "program": "dft", "energy_above_hull_meV_per_atom": 51, "magnetic_order": "ferromagnetic", "kind_of_order_is_decided_in_this_method": false}, "notes_on_the_results": {"notes": ["The anisotropy is not settled, since the spins' response to spin–orbit coupling could not be solved.", "The remaining notes are on the crystal's structure and ground state.", "The magnetic order is undecided, since the lowest states are too close to rank with confidence."]}, "run_times": {"this_calculation": ["r²SCAN single point with force-theorem magnetic anisotropy, stopped by an error, 2 runs (8 atoms, 512 k-points, spin-polarised): 37 to 74 s each on 16 vCPUs (AMD EPYC)."]}}